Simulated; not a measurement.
{"formula": "Sr2Au6SnSi", "space_group": "Pmmn", "property": "Mössbauer parameters", "of": {"nucleus": "197Au"}, "method": {"name": "r²SCAN", "program": "dft", "known_error": "Those of linear gold(I) were 11 to 38% too small, and those of square-planar gold(III) up to 1.9 mm/s off, most of all where the measured one is near zero."}, "notes": ["Spin–orbit coupling is left out, which can move the gradients at and beside Au and Sn. In our tests it moved some heavy elements' by next to nothing, and Bi's in Bi₂Se₃ by over half.", "The line was fitted to shifts from −1.47 to +2.45 mm/s, so one outside that range may be further off."], "values": {"sites": {"Au1": {"isomer_shift_mm_per_s": null, "quadrupole_splitting_mm_per_s": -3.52, "Vzz_1e21_V_per_m2": -31.6, "asymmetry": 0.56, "Vzz_axis": "at 16° to its shortest bond (to Si)"}, "Au2": {"isomer_shift_mm_per_s": null, "quadrupole_splitting_mm_per_s": -2.68, "Vzz_1e21_V_per_m2": -25.1, "asymmetry": 0.19, "Vzz_axis": "towards a neighbouring Si"}, "Au3": {"isomer_shift_mm_per_s": null, "quadrupole_splitting_mm_per_s": -2.73, "Vzz_1e21_V_per_m2": -25.3, "asymmetry": 0.3, "Vzz_axis": "towards a neighbouring Sn"}}}, "structure": {"origin_choice": 2, "cell": {"a": 7.017, "b": 9.274, "c": 7.271}, "sites": [["Sr", "4e", 0.25, 0.5207, 0.2276], ["Au", "4e", 0.25, 0.5042, 0.7155], ["Au", "4f", 0.0566, 0.25, 0.5466], ["Au", "4f", 0.5492, 0.25, 0.1184], ["Sn", "2a", 0.25, 0.25, 0.8978], ["Si", "2b", 0.25, 0.75, 0.5837]], "relaxed_in": "r²SCAN", "starting_structure": "a calculated one from the Alexandria database"}, "ground_state": {"method": "r²SCAN", "program": "dft", "energy_above_hull_meV_per_atom": 44, "magnetic_order": "none"}, "notes_on_the_results": {"notes": ["The parameters are for atoms at rest. Velocities are for the γ ray of 77.3 keV. The splitting has the sign of eQVzz, for the ground level's tabulated quadrupole moment Q of +547 mb (Stone, IAEA, INDC(NDS)-0833, 2021). A site's number counts its element's sites in the structure's order.", "At Au1 the isomer shift comes out as +3.30 mm/s.", "At Au2 the isomer shift comes out as +3.89 mm/s.", "At Au3 the isomer shift comes out as +3.76 mm/s.", "By Löwdin's projections in the DFT code, Au1's d orbitals hold 9.69 electrons, and dxy + dx²−y² − (dxz + dyz)/2 − dz² is +0.11, with z along the axis of Vzz; Au2's d orbitals hold 9.67 electrons, and dxy + dx²−y² − (dxz + dyz)/2 − dz² is +0.11, with z along the axis of Vzz; Au3's d orbitals hold 9.69 electrons, and dxy + dx²−y² − (dxz + dyz)/2 − dz² is +0.09, with z along the axis of Vzz. These counts move charge from anions to cations, so they compare only between sites with like neighbours, and to about 0.03 electron. A positive imbalance makes Vzz more positive, but uneven p orbitals, which aren't counted, often outweigh it.", "The isomer shift is against a source in Pt, from the density at the nucleus by a straight line that is fitted to the measured shifts of 12 sites. It misses those by nearly a fifth of their range, so the shift isn't given as a value."]}, "run_times": {"this_property": ["r²SCAN single point with electric field gradients (20 atoms, 420 k-points): 62 s on 16 vCPUs (Intel Xeon).", "r²SCAN single point with electric field gradients on a coarser k-mesh as a check (20 atoms, 200 k-points): 2.0 min on 4 vCPUs (Intel Xeon).", "r²SCAN single point (20 atoms, 200 k-points): 49 s on 16 vCPUs (Intel Xeon).", "Together these used 38 vCPU-minutes."]}}